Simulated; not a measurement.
{"formula": "Ba2ScPuO6", "space_group": "Fm-3m", "property": "Bader charges", "method": {"name": "r²SCAN+U (U = 1 eV on Pu), with Bader's analysis of the density", "program": "our DFT code", "known_error": "In our tests on over 100 crystals, our DFT code's and VASP's mean charges of an element differed by 0.01 e in the median, and by about 0.3 e at most, in perchlorates, where our DFT code's match a calculation with all the electrons."}, "notes": ["A Bader charge is not an oxidation state: in a salt it's usually smaller, and in an alloy it also counts how the atoms share the space.", "Our own script averages the atoms' charges, and gives any maximum of the density on a bond between two like atoms of a non-metal or metalloid to those atoms.", "The values leave out spin–orbit coupling.", "The remaining notes are on the crystal's structure and ground state.", "r²SCAN+U can choose the wrong magnetic order, or give one to a crystal that really has none."], "caution": "The crystal's structure or ground state is in some doubt; see the notes after the results.", "structure": {"cell": {"a": 8.475}, "sites": [["Ba", "8c", 0.25, 0.25, 0.25], ["Sc", "4a", 0, 0, 0], ["Pu", "4b", 0.5, 0.5, 0.5], ["O", "24e", 0.2485, 0, 0]], "relaxed_in": "r²SCAN+U (U = 1 eV on Pu)", "starting_structure": "a calculated one from the Alexandria database"}, "values": {"mean_charges_e": {"Ba": 1.58, "Sc": 2.1, "Pu": 2.56, "O": -1.3}, "mean_basin_volumes_Å3": {"Ba": 23.1, "Sc": 8.3, "Pu": 14.0, "O": 14.0}}, "ground_state": {"method": "r²SCAN+U", "program": "our DFT code", "energy_above_hull_meV_per_atom": 0, "magnetic_order": "antiferromagnetic"}, "notes_on_the_results": {"notes": ["The remaining notes are on the crystal's structure and ground state.", "The ground state's moments on plutonium are the spins alone, without the orbital moments that spin–orbit coupling brings. The real moments on plutonium, and their order, may be quite different, or they may vanish."]}, "run_times": {"this_property": ["Our DFT code, r²SCAN+U single point with Bader charges (20 atoms, 256 k-points, spin-polarised): 47 s on 16 vCPUs (Intel Xeon)."]}}